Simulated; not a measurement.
{"formula": "Sc4O4Se3", "space_group": "Amm2", "property": "Seebeck coefficient against doping and temperature", "of": {"carriers": "electrons"}, "method": {"name": "Boltzmann equation at a constant relaxation time, on HSE06's bands with spin–orbit coupling, as our own script fitted them to its levels and r²SCAN's", "program": "The DFT code and BoltzTraP2 26.3.1", "known_error": "In our tests on 16 doped crystals with gaps under 1 eV in r²SCAN, it missed 66 measured coefficients by 20 μV/K in the median, and nine in ten by under 70. Our checks add no k-points between the lines that a note describes, so a value can occasionally be off by several times what they show, above all where many bands cross near an edge, as in a supercell."}, "notes": ["Each mass is that of one parabolic band with as many electrons and the same conductivity or Seebeck coefficient.", "While one sign of carrier conducts, the coefficient depends on how the relaxation time changes with energy, and not on its length. The second set of values has scattering in proportion to the density of states, which in doped crystals missed measurements by more, nearly always falling short, and sometimes had the wrong sign.", "The highest power factor is sought among the dopings of 10¹⁷ to 10²¹ per cm³ that give the coefficient the carriers' own sign, and leave the Fermi level within 0.5 eV of the gap.", "Doping only moves the Fermi level in the static crystal's bands, which is crude at 10²¹ per cm³. Phonon drag and polarons are left out, and whether the crystal can be so doped or so heated isn't calculated."], "caution": "Some of these results are doubtful; see the notes after them.", "values": {"net_doping_per_cm3": [1e+18, 1e+19, 1e+20, 1e+21], "seebeck_coefficient_microvolt_per_K": {"300 K": [-524, -327, -137, -23], "600 K": [-589, -391, -194, -45], "900 K": [-625, -428, -230, -67]}, "seebeck_coefficient_with_scattering_by_density_of_states_microvolt_per_K": {"300 K": [null, null, null, -16], "600 K": [-571, -373, -180, -30], "900 K": [-606, -409, -212, -41]}, "seebeck_coefficient_by_axis_microvolt_per_K": {"a": {"300 K": [-524, -327, -137, null], "600 K": [-589, -391, -194, -45], "900 K": [-625, -427, -230, -67]}, "b": {"300 K": [null, null, null, null], "600 K": [null, null, null, null], "900 K": [null, null, null, null]}, "c": {"300 K": [null, null, null, null], "600 K": [null, null, null, null], "900 K": [null, null, null, null]}}, "conductivity_over_relaxation_time_1e18_per_ohm_m_s": {"300 K": [0.15, 1.5, 15, null], "600 K": [0.14, 1.4, 14, 100], "900 K": [0.13, 1.3, 13, 100]}, "conductivity_over_relaxation_time_by_axis_1e18_per_ohm_m_s": {"a": {"300 K": [0.44, 4.4, 43, null], "600 K": [0.41, 4.1, 40, 300], "900 K": [0.39, 3.9, 38, 300]}, "b": {"300 K": [null, null, null, null], "600 K": [null, null, null, null], "900 K": [null, null, null, null]}, "c": {"300 K": [null, null, null, null], "600 K": [null, null, null, null], "900 K": [null, null, null, null]}}, "undoped_seebeck_coefficient_microvolt_per_K": {"600 K": null, "900 K": null}, "undoped_seebeck_coefficient_with_scattering_by_density_of_states_microvolt_per_K": {"600 K": null, "900 K": -240}, "undoped_seebeck_coefficient_by_axis_microvolt_per_K": {"a": {"600 K": null, "900 K": null}, "b": {"600 K": null, "900 K": null}, "c": {"600 K": null, "900 K": null}}, "undoped_conductivity_over_relaxation_time_1e18_per_ohm_m_s": {"600 K": 4.3e-05, "900 K": 0.0063}, "undoped_conductivity_over_relaxation_time_by_axis_1e18_per_ohm_m_s": {"a": {"600 K": null, "900 K": 0.017}, "b": {"600 K": null, "900 K": null}, "c": {"600 K": null, "900 K": null}}, "undoped_carriers_of_each_sign_per_cm3": {"600 K": 160000000000000.0, "900 K": 2.5e+16}, "fermi_level_above_the_conduction_band_bottom_eV": {"300 K": [-0.09, -0.03, 0.05, 0.34], "600 K": [-0.24, -0.11, 0.02, 0.34], "900 K": [-0.4, -0.22, -0.02, 0.33]}, "conductivity_mass_in_electron_masses": {"300 K": [0.19, 0.19, 0.19, null], "600 K": [0.2, 0.2, 0.2, 0.27], "900 K": [0.21, 0.21, 0.22, 0.27]}, "seebeck_mass_in_electron_masses": {"300 K": [1.3, 1.3, 1.2, 0.75], "600 K": [1.0, 1.0, 0.98, 0.75], "900 K": [0.93, 0.93, 0.89, 0.76]}, "highest_power_factor_over_relaxation_time_1e10_W_per_m_K2_s": {"300 K": null, "600 K": 53, "900 K": 75}, "doping_at_that_power_factor_per_cm3": {"300 K": null, "600 K": 1e+20, "900 K": 2e+20}, "seebeck_coefficient_at_that_power_factor_microvolt_per_K": {"300 K": null, "600 K": -172, "900 K": -172}, "gap_of_these_bands_eV": 1.39}, "structure": {"cell": {"a": 8.048, "b": 3.58, "c": 11.667}, "sites": [["Sc", "2a", 0, 0, 0.0093], ["Sc", "2b", 0.5, 0, 0], ["Sc", "4c", 0.2411, 0, 0.3462], ["O", "2a", 0, 0, 0.4236], ["O", "2b", 0.5, 0, 0.4063], ["O", "4c", 0.246, 0, 0.9388], ["Se", "2a", 0, 0, 0.6968], ["Se", "4c", 0.3492, 0, 0.6712]], "relaxed_in": "r²SCAN", "starting_structure": "a calculated one, made by putting other elements into a structure from the Materials Project or the Crystallography Open Database and relaxing it with the learned potential PET-OMat"}, "ground_state": {"method": "r²SCAN", "program": "dft", "energy_above_hull_meV_per_atom": 49, "magnetic_order": "none"}, "notes_on_the_results": {"notes": ["The bands are r²SCAN's, corrected by a fit to HSE06's own levels at 53 k-points. Near the edges the fit misses a point that is left out of it by about 7 meV, on average.", "The bands have a gap of 1.39 eV, against a gap of 0.89 eV in r²SCAN with spin–orbit coupling.", "Within 0.3 eV of their bottom, the conduction bands have minima at the zone-boundary point k = (0.5, 0, 1) (one valley). Here k is in the reciprocal axes of the conventional cell. Valleys with a barrier of under 15 meV between them count as one. Where two bands cross, the interpolation can make the crossing look like a valley.", "The sums count the calculated bands' states within 1.2 eV of the band edges, with BoltzTraP2's limit on the Fermi function's argument (fd._FD_XMAX) set to 60. For the second set, our script finds the mean squared velocity at each energy in bins of 0.005 meV, on up to eight randomly shifted k-meshes.", "BoltzTraP2 interpolated the bands from 4,454 k-points that symmetry leaves distinct, and misses further points near the edges by about 1 meV. The crystal's lattice planes lie up to 8.0 Å apart, so each k-point near a band edge was put on a line of 12 across the zone, at right angles to those planes. As a check, the sums were repeated with lines of half as many, and with a Fourier series that is smoother from one line to the next, each time with other random shifts. That changes the given tables of Seebeck coefficients and conductivities by 5% or less, with a coefficient's size taken as at least 86 μV/K and at most 500. Any that it changes by over 5%, or doesn't give, is null, as is an axis's coefficient wherever its conductivity is. So is any mass or power factor that rests on one, or itself changes by over 10%, or whose best doping isn't settled. The values along an axis are null wherever it conducts under 2% as well as the best, since the fit's errors of a few meV can exceed the bands' own dispersion along it.", "The undoped values hang on the gap, and the coefficient above all on the assumption that electrons and holes have the same relaxation time. At 600 and 900 K they hold only for a perfect crystal, since a real one's defects can outnumber so few carriers. At 300 K so few carriers cross the gap that they aren't given.", "The values without an axis are for grains of all orientations side by side. It can conduct under 5% as well along b and along c as it does at best, so the coefficient there is of little use, and a few carriers of the other sign can set it.", "The remaining notes are on the crystal's structure and ground state.", "At its size, the gap in r²SCAN is typically 20 to 40% too narrow, by our tests, and can be under half the real one."]}, "run_times": {"this_property": ["r²SCAN+SOC single point with band energies, 13 runs (11 atoms, 120 k-points): from 14 s (bands at 8 k-points) to 79 s (bands at 82 k-points) on 16 vCPUs, summing to 5.6 min.", "Gaussian-process model of a hybrid's correction to the bands, 4 runs: 4 s each on 4 vCPUs (AMD EPYC), summing to 16 s.", "HSE06+SOC single point with band energies, 3 runs (11 atoms, 24 k-points, light settings): from 1.8 min (bands at 18 k-points) to 1.8 min (bands at 12 k-points) on 16 vCPUs, summing to 5.3 min.", "r²SCAN+SOC single point with band energies, 32 runs (11 atoms, 120 k-points): from 43 s to 2.4 min (both of those: bands at 117 k-points) on 16 vCPUs (Intel Xeon), summing to 42 min.", "BoltzTraP2, band interpolation and Boltzmann transport, 2 runs (11 atoms, 10 bands): 2.5 min (2,937 irreducible k-points) and 6.7 min (4,454 irreducible k-points) on 16 vCPUs (AMD EPYC).", "BoltzTraP2, band interpolation and Boltzmann transport (11 atoms, 10 bands, 4,454 irreducible k-points): 2.7 min on 4 vCPUs (Intel Xeon).", "BoltzTraP2, band interpolation and search for valleys (11 atoms, 10 bands, 705 irreducible k-points): 31 s on 4 vCPUs (AMD EPYC).", "Together these used 17 vCPU-hours."]}}